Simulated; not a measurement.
{"subject": "Diffusion of one Mo adatom on two layers of pseudomorphic Ta on Mo(110)", "series": ["Adatoms on two layers of pseudomorphic Ta on Mo(110), in which the adatom changes", "Mo adatoms on Mo(110), with a pseudomorphic cap beneath them, in which the cap changes"], "substrate": "The cell has Mo₄₈Ta₃₂ and one adatom, in 10.89 × 10.89 Å at 109°, and is 24.4 Å high. It was cut from the bcc crystal (a = 3.143 Å in r²SCAN+rVV10), with close-packed rows along x, and its lowest 32 atoms are held. The added element's arrangement is a chosen model, begun on the sites that continue the metal's own stacking, and wasn't compared with others, such as mixed, clustered or misfitted ones. The clean slab was relaxed in each semilocal method, also from one random shake, which found nothing lower by over 0.02 eV. No other reconstruction was tried, whatever the real face does.", "method": {"r²SCAN+rVV10": "Plane-wave PAW in the DFT code, with a cutoff of 450 eV (the middle of a smooth one), 3 × 3 k-points centred on Γ, Gaussian smearing of 0.15 eV extrapolated to zero, and a dipole correction. Spin is collinear, with a free moment. Each site and saddle is converged to 0.03 eV/Å on DFT's own forces, and each saddle's DFT curvature along its path is negative or nearly zero, unless a doubt says otherwise. Forces had an SCF tolerance of 1e-6 eV an atom, which is looser than the default. Each energy had the default, and the program's search for lower electronic states.", "PBEsol": "Converged in the same way at its own lattice constant (-0.4%), with a cutoff of 420 eV. Its points began at r²SCAN+rVV10's, and it had no search of its own for other sites or paths.", "RPBE": "Converged in the same way at its own lattice constant (+1.0%), with a cutoff of 420 eV. Its points began at r²SCAN+rVV10's, and it had no search of its own for other sites or paths.", "search": "The learned potential PET-MAD-S v1.6.0 and then PET-OMat-S v1.0.0, corrected to this case's 11 r²SCAN+rVV10 points, proposed the structures. From 6 unlike places it found 1 site and traced 2 paths between sites, and 2 exchanges with one surface atom, of which DFT followed the lowest if it came within about 0.6 eV of the hops. Every energy here is DFT's, but which sites a saddle joins, and the stability of each point in other directions, rest on that corrected potential. An exchange that DFT didn't follow can still end far below the adatom's lowest site.", "left_out": "The energies have no zero-point or thermal part, and no spin–orbit coupling. The cell is neutral, and the surface has no defects but those named."}, "known_errors": ["No measurement on a strained, capped, alloyed or partly covered metal was compared. Against 87 measured barriers on flat faces, mostly of metals, r²SCAN+rVV10's median error is 26% (0.08 eV), more often too high than too low, which misses our mark of 20%. Between cases that share an adatom or a substrate and differ by over 0.1 eV, it has the right order in 169 of 186 pairs, with a mean error of 47% of the mean difference. The measurements have errors too, and those of different laboratories sometimes differ severalfold. On the 67 that all three have, the median errors are 25% in r²SCAN+rVV10, 26% in PBEsol and 19% in RPBE.", "Against 26 measured adsorption energies of metal atoms, nearly all on metals, r²SCAN+rVV10's median error is 26% (0.53 eV; always guessing the measured median gives 15%), and it binds too strongly in 21. That misses our mark of 10%.", "A harder search from other starts, begun on another potential, was made for 24 random cases of this sort. It changed none of 31 barriers by over 0.03 eV, and 2 more had a value in only one of the searches. Rearranged structures are only met by chance, and it met one over 0.1 eV below the usual search's lowest in 1 of those cases. In one its lowest site was 1.6 eV (20%) higher.", "In 15 random cases on flat metals, two more layers with a finer k-mesh and more vacuum changed barriers by a mean of 0.01 eV (2% of their mean size) and at most 0.03 eV, and adsorption energies by a mean of 0.04 eV (1% or less of their mean size) and at most 0.14 eV. In 1 case the larger cell gave no barrier. In one more the two cells' lowest sites were unlike structures, 2.8 eV apart.", "In 11 random cases on flat metals, a wider cell changed barriers by a mean of 0.01 eV (3% of their mean size) and at most 0.07 eV, and adsorption energies by a mean of 0.04 eV (1% of their mean size) and at most 0.11 eV. In one more the two cells' lowest sites were unlike structures, 1.1 eV apart."], "meanings": "An adsorption energy is from the clean slab and the free atom, and is negative where the atom binds. A barrier for hopping is the highest saddle on the lowest route that was found from the adatom's lowest site to a copy of it, less that site's energy. A structure counts as rearranged, and not as a site, if an atom of the slab has left its place, or if the adatom lies over 2 Å below where it would touch the slab from above (by covalent radii).", "energies_eV": {"barrier for hopping, in the easiest direction": {"r²SCAN+rVV10": 0.456, "PBEsol": 0.474, "RPBE": 0.479}, "adsorption energy": {"r²SCAN+rVV10": -4.404, "PBEsol": -5.359, "RPBE": -4.287}}, "agreement_between_methods": ["The barrier for hopping spans 0.023 eV among these 3 methods, or 5% of their mean size.", "The adsorption energy spans 1.072 eV among these 3 methods, or 23% of their mean size.", "They agree on the sign of each energy that more than one of them gives."], "rates_per_second": {"about": "At 25, 100, 250 and 400 °C, for crossing one copy of that saddle from the site that its barrier counts from, by transition-state theory with no tunnelling or recrossing. Every method takes r²SCAN+rVV10's prefactors, which treat the adatom alone, on a held slab, as a quantum harmonic oscillator. The prefactors haven't been checked against measurements, and an error of 0.1 eV in a barrier changes a rate 49-fold at 25 °C and 5.6-fold at 400 °C.", "hopping, in the easiest direction": {"prefactor": "2.6e12, 2.5e12, 2.5e12, 2.5e12 (from vibrations of 2.1, 3.9 and 6.5 THz at the site, and 3.6 and 5.8 THz across the saddle)", "r²SCAN+rVV10": "5.0e4, 1.8e6, 1.0e8, 9.7e8", "PBEsol": "2.5e4, 1.0e6, 6.9e7, 7.1e8", "RPBE": "2.0e4, 8.6e5, 6.1e7, 6.5e8", "fastest_over_slowest": "2.4, 2, 1.7, 1.5"}}, "routes_in_r²SCAN+rVV10": {"barrier for hopping, in the easiest direction": "Routes of this height span the whole plane. On the corrected potential one of them has 1 move, of 2.7 Å, and advances by (-0.9, 2.6) Å."}, "sites_and_saddles_in_r²SCAN+rVV10": {"lowest site": {"place": "a long bridge (the lattice's own site)", "nearest_neighbours_A": "2 Ta at 2.49, 1 Ta at 2.77, 1 Ta at 2.78", "height_over_the_clean_slab's_outermost_atom_A": 1.78, "most_displaced_atom_of_the_slab": "Ta, by 0.12 Å", "adatom's_Bader_charge_e": -0.42, "adatom's_Hirshfeld_moment_muB": 0.0, "change_in_the_work_function_eV": -0.45, "atoms_around_the_adatom_A": "Mo 0.00 0.00 0.00; Ta -0.96 -1.35 -1.86; Ta 0.95 1.35 -1.86; Ta 1.80 -1.27 -1.68; Ta -1.81 1.28 -1.68; Ta 0.00 0.00 -4.23; Ta 0.05 -3.86 -1.76; Ta 3.66 1.24 -1.76; Ta -3.66 -1.24 -1.76; Ta -0.05 3.87 -1.76"}, "saddle of the hop": {"energy_over_the_lowest_site_eV": 0.456, "place": "a short bridge", "nearest_neighbours_A": "2 Ta at 2.44", "height_over_the_clean_slab's_outermost_atom_A": 1.88, "most_displaced_atom_of_the_slab": "Ta, by 0.12 Å", "adatom's_Bader_charge_e": -0.34, "adatom's_Hirshfeld_moment_muB": 0.96, "cell's_moment_muB": 0.8, "change_in_the_work_function_eV": -0.49, "adatom's_rough_share_of_the_motion_along_the_path": 0.93, "atoms_around_the_adatom_A": "Mo 0.00 0.00 0.00; Ta -0.47 1.37 -1.97; Ta 0.49 -1.37 -1.97; Ta -2.21 -1.22 -1.81; Ta 2.23 1.23 -1.81; Ta -3.21 1.30 -1.85; Ta 3.23 -1.30 -1.84"}}, "clean_surface": {"work_function_eV": {"r²SCAN+rVV10": 5.2, "PBEsol": 5.06, "RPBE": 4.84}, "top_layer's_d_band_centre_from_the_Fermi_level_eV": {"r²SCAN+rVV10": {"Ta": 1.24}}}, "free_atom": {"moment_muB": {"r²SCAN+rVV10": 6.0, "PBEsol": 6.0, "RPBE": 6.0}}, "run_times": ["r²SCAN+rVV10 relaxation of a bulk metal in the DFT code (1 atoms): 9 s on 8 vCPUs (AMD EPYC).", "r²SCAN+rVV10 relaxation of a clean slab (80 atoms): 716 s on 16 vCPUs (AMD EPYC).", "search for sites and paths on the learned potential PET-MAD-S v1.6.0 (81 atoms): 242 s on 8 vCPUs (AMD EPYC).", "r²SCAN+rVV10 single points that steer the search in the DFT code, 3 runs (81 atoms): 363 to 841 s each on 16 vCPUs (AMD EPYC).", "search for sites and paths on the learned potential PET-OMat-S v1.0.0, corrected to the DFT points so far, 3 runs (81 atoms): 95 to 324 s each on 8 vCPUs (AMD EPYC).", "r²SCAN+rVV10 points that settle a minimum, and its search for lower states, in the DFT code (81 atoms): 1,746 s on 16 vCPUs (AMD EPYC).", "r²SCAN+rVV10 points that settle a saddle, and its search for lower states, in the DFT code (81 atoms): 1,343 s on 16 vCPUs (AMD EPYC).", "r²SCAN+rVV10 single point of a clean slab, with the search for lower states, in the DFT code (80 atoms): 1,106 s on 16 vCPUs (AMD EPYC).", "r²SCAN+rVV10 states of a free atom in the DFT code (1 atoms): 25 s on 8 vCPUs (AMD EPYC).", "r²SCAN+rVV10 single points for the adatom's vibrations in the DFT code, 2 runs (81 atoms): 363 to 1,211 s each on 16 vCPUs (AMD EPYC).", "PBEsol relaxation of a bulk metal in the DFT code (1 atoms): 7 s on 8 vCPUs (AMD EPYC).", "PBEsol relaxation of a clean slab, 2 runs (80 atoms): 31 to 375 s each on 16 vCPUs (AMD EPYC).", "PBEsol single point of a clean slab, with the search for lower states, in the DFT code (80 atoms): 596 s on 16 vCPUs (Intel Xeon).", "PBEsol states of a free atom in the DFT code (1 atoms): 10 s on 8 vCPUs (AMD EPYC).", "PBEsol points that settle a minimum, and its search for lower states, in the DFT code (81 atoms): 746 s on 16 vCPUs (AMD EPYC).", "PBEsol points that settle a saddle, and its search for lower states, in the DFT code (81 atoms): 1,603 s on 16 vCPUs (Intel Xeon).", "RPBE relaxation of a bulk metal in the DFT code (1 atoms): 7 s on 8 vCPUs (AMD EPYC).", "RPBE relaxation of a clean slab, 2 runs (80 atoms): 36 to 427 s each on 16 vCPUs (AMD EPYC).", "RPBE single point of a clean slab, with the search for lower states, in the DFT code (80 atoms): 656 s on 16 vCPUs (AMD EPYC).", "RPBE states of a free atom in the DFT code (1 atoms): 9 s on 8 vCPUs (AMD EPYC).", "RPBE points that settle a minimum, and its search for lower states, in the DFT code (81 atoms): 771 s on 16 vCPUs (AMD EPYC).", "RPBE points that settle a saddle, and its search for lower states, in the DFT code (81 atoms): 1,321 s on 16 vCPUs (AMD EPYC)."]}